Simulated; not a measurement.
{"formula": "Co2PdPt6", "space_group": "C2/m", "property": "band gap", "method": {"name": "HSE06, without phonons or spin–orbit coupling", "program": "dft", "known_error": "In our tests HSE06 closed several narrow gaps, of up to 0.3 eV, and an optical one of 0.75 eV. A zero can also be false where the real crystal has a lower symmetry."}, "notes": ["The remaining notes are on the crystal's structure and ground state.", "r²SCAN puts the magnetic metals Cr, Fe and Co too low in energy beside many of their compounds, so one that has been made can seem unstable, most of all where that element is among its competing phases.", "r²SCAN can give a metal moments that are too large, or that the real one lacks, and can choose the wrong order."], "values": {"band_gap_eV": 0.0}, "structure": {"cell": {"a": 8.659, "b": 3.874, "c": 8.214, "beta": 108.58}, "sites": [["Co", "4i", 0.332, 0, 0.778], ["Pd", "2a", 0, 0, 0], ["Pt", "4i", 0.0034, 0, 0.6716], ["Pt", "4i", 0.3297, 0, 0.4444], ["Pt", "4i", 0.3329, 0, 0.1083]], "relaxed_in": "r²SCAN", "starting_structure": "a calculated one from the Alexandria database"}, "ground_state": {"method": "r²SCAN", "program": "dft", "energy_above_hull_meV_per_atom": 39, "band_gap_eV": 0.0, "band_gap_with_spin_orbit_eV": 0.0, "magnetic_order": "ferromagnetic"}, "notes_on_the_results": {"notes": ["Neither spin has a gap at the Fermi level in HSE06."]}, "run_times": {"this_property": ["HSE06 single point with band energies (9 atoms, 144 k-points, bands at 15 k-points, spin-polarised): 81 s on 16 vCPUs (AMD EPYC).", "HSE06 single point (9 atoms, 144 k-points, spin-polarised): 62 s on 16 vCPUs (AMD EPYC).", "Together these used 38 vCPU-minutes."]}}